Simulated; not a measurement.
{"material": "Mo₂C on AlGaAs₂(110)", "family": "semiconductors under one contact", "design": {"semiconductor": "AlGaAs2", "face": "(110)", "contact": "Mo2C"}, "name": "Mo₂C on AlGaAs₂(110)", "semiconductor": "AlGaAs2", "semiconductor_face": "(110)", "contact": "Mo2C", "contact_structure": "ζ-Fe₂N type", "contact_space_group": "Pbcn", "spin": "none, so any magnetic order is left out", "terminating_element": null, "segregated_element": null, "method": "Periodic cells of alternating semiconductor and contact, each with two interfaces and its own orientation of the contact, which takes the strain. The learned potential PET-MAD chose each cell's endings and arrangement. Our DFT code then relaxed all but the semiconductor's middle in r²SCAN (PAW, 480 eV). A barrier joins r²SCAN's Fermi level to the bulk's HSE06 band edges through the electrostatic potential in that middle, with spin–orbit coupling in the valence edge. It and the interface energy are means of the cell's two interfaces. The interface energy is against the bulk semiconductor and the strained contact, whose strain energy is the learned potential's, at the chemical potentials given, which are in the middle of any range that is left free, and against the pure element for any added atoms. That with no reservoir has each cell at the potentials that favour it least, of those that the two crystals allow with the difference between the two mixed elements held as given. A relaxation has settled once its forces are under 0.12 eV/Å and the next step promises under 0.03 eV, or once they are under 0.35 eV/Å and two steps have gained under 0.03 eV.", "check_against_measurements": {"summary": "The calculated electron barriers were compared with 84 published values, for cleanly laid metals and a few silicides on 16 semiconductors, and their difference between two semiconductors under one contact was 0.42 eV off (root mean square), or 0.38 eV without two partly finished cases. Diamond, SiC, GaN and ZnO were then set aside, as their barriers had been 0.6 to 1.2 eV off in separate checks of changing the contact, and on the other eleven it was 0.30 eV off, against 0.58 eV for predicting none, with barriers that were 0.16 eV too low on average, and nearly 0.4 eV on ZnS, ZnTe and CdTe. The difference between two contacts on one III–V crystal was worse than predicting none, and so was that between two nitrides or other such compounds on Si or Ge. On Ge, counting a later comparison, six of the seven contacts that were calculated under 0.35 eV measure 0.49 to 0.60. The ordered alloys, InAs, GaSb, AlSb, AlP, BP, BAs, BeTe, CdSe, the polar faces of CdS, compound contacts on any of these but Si and Ge, hole barriers, interface energies and the effect of changing the face are unchecked.", "properties": {"electron barrier": {"bar": "missed, with an error in a change of 0.42 eV, against a bar of 0.40 and 1.50 for predicting no change, once two partly finished cases are counted", "least_change_taken_as_resolved": "0.45 eV"}}, "failed": {"a barrier's change between two contacts on one III–V crystal": "an error in a change of 0.22 eV, against a bar of 0.40 and 0.17 for predicting no change", "a barrier's change between two nitrides or other such compounds on Si or Ge": "an error in a change of 0.36 eV, against a bar of 0.40 and 0.26 for predicting no change"}}, "notes": ["arsenic's chemical potential is against its layers as r²SCAN relaxed them, which lie much further apart than in grey arsenic", "every interface is clean and at 0 K; the search lets the outer 3 to 4 Å of each crystal mix, which for a reactive metal can take up most or all of the contact, as that may be only 11 Å thick", "the search is short and can miss the lowest arrangement, and the barriers have no image lowering or band bending", "the k-mesh is shifted to leave out the zone's centre, so states at a band's very edge aren't sampled; a negative barrier means that the Fermi level lies in the band, and its size is rough", "VASP supplied the band edges' small steps from the k-mesh to the true extrema, and the spin–orbit shift", "the two mixed elements' chemical potentials differ as the energies of formation of AlAs and GaAs do, or as nearly as the contact allows", "AlGaAs₂ is an ordered crystal, which stands for the alloy with equal parts", "a parent compound's calculated gap is 0.2 to 0.4 eV too narrow, so this crystal's is probably narrower than the real alloy's"], "electron_barrier_eV": 0.59, "hole_barrier_eV": 1.15, "hse06_band_gap_eV": 1.74, "interface_energy_J_per_m2": 1.76, "interface_energy_with_no_reservoir_J_per_m2": 1.99, "values_are": "means over the cells", "cells_without_a_result": 0, "barrier_standard_error_eV": 0.1, "barrier_standard_error_is": "from the 0.14 eV by which such a contact's cells usually scatter", "chemical_potentials_against_the_elements_eV": {"Al": -0.79, "Ga": -0.45, "As": -0.45, "Mo": -0.13, "C": -0.26}, "cells": [{"contact_face": "(100)", "contact_strains_percent": [2.7, -6.3], "area_angstrom2": 91.0, "formula": "C30Al28As62Ga32Mo72", "electron_barrier_eV": 0.52, "hole_barrier_eV": 1.22, "interface_energy_J_per_m2": 1.71, "k_mesh": [6, 2, 1], "largest_force_eV_per_angstrom": 0.143, "relaxation_settled": true, "thickest_mixed_layer_angstrom": 0.0, "contact_atoms": 102, "contact_atoms_over_3.6_angstrom_from_the_semiconductors": 66, "structure_from_the_learned_potential": {"lattice_angstrom": [[0.0, 5.667, 0.0], [-16.059, 0.0, 0.0], [6.534, 1.374, 44.707]], "species": ["Mo", "Mo", "Mo", "Mo", "Mo", "Mo", "Mo", "Mo", "Mo", "Mo", "Mo", "Mo", "C", "C", "C", "C", "C", "C", "Mo", "Mo", "Mo", "Mo", "Mo", "Mo", "Mo", "Mo", "Mo", "Mo", "Mo", "Mo", "As", "As", "As", "Ga", "As", "As", "As", "Ga", "Ga", "Ga", "Al", "Al", "Al", "Al", "As", "As", "As", "As", "As", "As", "As", "Ga", "As", "Ga", "Ga", "Ga", "Al", "Al", "Al", "Al", "As", "As", "As", "As", "Ga", "As", "Ga", "As", "Ga", "As", "Ga", "As", "Al", "Al", "Al", "Al", "As", "As", "As", "As", "Ga", "As", "Ga", "As", "Ga", "As", "Ga", "As", "Al", "Al", "Al", "Al", "As", "As", "As", "As", "Ga", "As", "Ga", "As", "Ga", "As", "Ga", "As", "Al", "Al", "Al", "Al", "As", "As", "As", "As", "Ga", "As", "Ga", "As", "Ga", "As", "Ga", "As", "As", "As", "As", "As", "Al", "Al", "Al", "Al", "Ga", "Ga", "Ga", "Ga", "As", "As", "As", "As", "As", "As", "Al", "As", "Al", "Al", "As", "Al", "Ga", "Ga", "As", "As", "Ga", "As", "Ga", "As", "Mo", "Mo", "Mo", "Mo", "Mo", "Mo", "Mo", "Mo", "Mo", "Mo", "Mo", "Mo", "C", "C", "C", "C", "C", "C", "Mo", "Mo", "Mo", "Mo", "Mo", "Mo", "Mo", "Mo", "Mo", "Mo", "Mo", "Mo", "C", "C", "C", "C", "C", "C", "Mo", "Mo", "Mo", "Mo", "Mo", "Mo", "Mo", "Mo", "Mo", "Mo", "Mo", "Mo", "C", "C", "C", "C", "C", "C", "Mo", "Mo", "Mo", "Mo", "Mo", "Mo", "Mo", "Mo", "Mo", "Mo", "Mo", "Mo", "C", "C", "C", "C", "C", "C"], "cartesian_positions_angstrom": [[-3.567, 1.223, -18.739], [-0.906, 5.458, -18.751], [-14.27, 1.234, -18.722], [-11.599, 5.507, -18.744], [-6.263, 5.49, -18.763], [-8.947, 1.253, -18.74], [-14.269, 4.057, -18.766], [-3.576, 4.034, -18.794], [-8.935, 4.072, -18.77], [-6.288, 2.699, -18.748], [-11.624, 2.684, -18.721], [-0.934, 2.641, -18.698], [-5.331, 1.289, -17.546], [-2.638, 5.447, -17.544], [0.008, 1.196, -17.524], [-8.041, 5.502, -17.545], [-10.703, 1.263, -17.522], [-13.331, 5.522, -17.487], [-4.493, 5.32, -16.528], [-12.461, 3.965, -16.463], [-1.895, 3.842, -16.436], [-9.818, 2.768, -16.396], [-7.081, 1.297, -16.399], [-15.103, 5.404, -16.383], [-7.114, 4.037, -16.374], [-15.134, 2.648, -16.296], [-9.782, 5.45, -16.324], [-4.389, 2.645, -16.228], [-1.663, 1.059, -16.183], [-12.328, 1.202, -16.148], [-13.42, 2.703, -14.458], [-6.035, 5.535, -14.481], [-6.163, 2.606, -14.426], [-0.272, 4.186, -14.397], [-2.703, 2.393, -14.333], [-15.884, 1.104, -14.335], [-10.275, 1.458, -14.311], [-3.196, 5.076, -14.294], [-8.615, 4.491, -14.238], [-11.853, 5.05, -14.226], [-13.942, 2.891, -12.042], [-5.977, 3.044, -12.024], [-10.096, 2.653, -12.002], [-2.072, 2.803, -11.932], [-0.009, 4.06, -11.962], [-3.901, 4.385, -11.961], [-11.931, 4.265, -11.914], [-8.16, 4.126, -11.897], [-6.023, 1.449, -10.124], [-14.012, 1.369, -10.114], [-2.001, 1.372, -9.997], [-16.044, 5.664, -10.078], [-10.061, 1.398, -9.955], [-8.056, 5.712, -10.009], [-4.024, 5.719, -9.954], [-12.011, 5.651, -9.926], [-14.069, 2.786, -8.059], [-6.029, 2.81, -8.046], [-1.988, 2.846, -8.018], [-10.021, 2.864, -7.989], [-16.039, 4.246, -8.059], [-8.008, 4.255, -8.037], [-4.026, 4.223, -8.026], [-12.064, 4.197, -7.992], [-12.044, 0.0, -6.022], [-14.051, 1.422, -6.022], [-8.029, 0.0, -6.022], [-10.037, 1.422, -6.022], [-4.015, 0.0, -6.022], [-6.022, 1.422, -6.022], [0.0, 0.0, -6.022], [-2.007, 1.422, -6.022], [-14.051, 2.833, -4.015], [-10.037, 2.833, -4.015], [-6.022, 2.833, -4.015], [-2.007, 2.833, -4.015], [-12.044, 4.245, -4.015], [-8.029, 4.245, -4.015], [-4.015, 4.245, -4.015], [0.0, 4.245, -4.015], [-12.044, 0.0, -2.007], [-14.051, 1.422, -2.007], [-8.029, 0.0, -2.007], [-10.037, 1.422, -2.007], [-4.015, 0.0, -2.007], [-6.022, 1.422, -2.007], [0.0, 0.0, -2.007], [-2.007, 1.422, -2.007], [-14.051, 2.833, 0.0], [-10.037, 2.833, 0.0], [-6.022, 2.833, 0.0], [-2.007, 2.833, 0.0], [-12.044, 4.245, 0.0], [-8.029, 4.245, 0.0], [-4.015, 4.245, 0.0], [0.0, 4.245, 0.0], [-12.044, 0.0, 2.007], [-14.051, 1.422, 2.007], [-8.029, 0.0, 2.007], [-10.037, 1.422, 2.007], [-4.015, 0.0, 2.007], [-6.022, 1.422, 2.007], [0.0, 0.0, 2.007], [-2.007, 1.422, 2.007], [-14.051, 2.833, 4.015], [-10.037, 2.833, 4.015], [-6.022, 2.833, 4.015], [-2.007, 2.833, 4.015], [-12.044, 4.245, 4.015], [-8.029, 4.245, 4.015], [-4.015, 4.245, 4.015], [0.0, 4.245, 4.015], [-12.044, 0.0, 6.022], [-14.051, 1.422, 6.022], [-8.029, 0.0, 6.022], [-10.037, 1.422, 6.022], [-4.015, 0.0, 6.022], [-6.022, 1.422, 6.022], [0.0, 0.0, 6.022], [-2.007, 1.422, 6.022], [-4.018, 4.238, 8.025], [-12.063, 4.231, 8.028], [-8.025, 4.245, 8.039], [-16.052, 4.22, 8.041], [-10.046, 2.848, 8.01], [-2.002, 2.831, 8.017], [-6.02, 2.834, 8.025], [-14.06, 2.802, 8.042], [-8.028, 5.745, 9.979], [-4.018, 5.7, 9.984], [-12.075, 5.672, 10.004], [-16.063, 5.602, 10.063], [-1.99, 1.361, 10.0], [-10.056, 1.405, 10.004], [-14.087, 1.385, 10.082], [-6.023, 1.471, 10.085], [-3.936, 4.213, 11.929], [-12.051, 4.145, 11.934], [-9.968, 2.897, 11.908], [-8.066, 4.413, 12.006], [-1.975, 2.7, 12.002], [-6.046, 2.997, 12.025], [-16.05, 4.12, 12.086], [-14.023, 2.694, 12.147], [-3.947, 4.963, 14.213], [-11.843, 4.802, 14.226], [-1.638, 1.542, 14.221], [-9.663, 2.273, 14.274], [-0.777, 4.718, 14.312], [-13.96, 1.476, 14.31], [-8.811, 5.005, 14.332], [-5.918, 2.361, 14.362], [-15.836, 1.291, 16.06], [-7.804, 2.497, 16.091], [-2.393, 5.531, 16.228], [-10.408, 3.938, 16.237], [-13.198, 5.49, 16.221], [-5.133, 4.008, 16.243], [-5.029, 1.063, 16.275], [-13.046, 2.777, 16.282], [-10.386, 0.971, 16.27], [-2.336, 2.835, 16.278], [-15.635, 4.296, 16.52], [-7.574, 5.138, 16.536], [-14.827, 2.595, 17.388], [-6.801, 1.192, 17.403], [-12.172, 1.178, 17.392], [-4.131, 2.616, 17.402], [-1.478, 1.265, 17.439], [-9.513, 2.524, 17.446], [-0.544, 5.461, 18.614], [-8.575, 3.984, 18.64], [-11.279, 5.37, 18.658], [-3.24, 4.084, 18.672], [-13.934, 4.014, 18.716], [-5.9, 5.454, 18.73], [-0.521, 2.624, 18.642], [-8.56, 1.161, 18.644], [-3.233, 1.222, 18.64], [-11.262, 2.559, 18.648], [-5.888, 2.612, 18.653], [-13.921, 1.187, 18.647], [-4.144, 5.463, 19.91], [-9.516, 5.41, 19.858], [-14.858, 5.454, 19.89], [-1.479, 4.045, 19.856], [-6.829, 4.007, 19.9], [-12.177, 3.995, 19.904], [-2.408, 2.608, 21.068], [-7.769, 2.571, 21.082], [-13.116, 2.56, 21.075], [-5.088, 1.225, 21.086], [-10.434, 1.18, 21.072], [-15.794, 1.218, 21.075], [-5.084, 4.042, 21.119], [-10.446, 4.026, 21.121], [-15.806, 4.045, 21.091], [-2.419, 5.423, 21.129], [-7.778, 5.412, 21.104], [-13.115, 5.409, 21.123], [-4.146, 2.613, 22.317], [-9.502, 2.583, 22.309], [-14.858, 2.606, 22.299], [-1.475, 1.21, 22.303], [-6.832, 1.188, 22.312], [-12.167, 1.178, 22.317], [-0.534, 5.438, 23.499], [-5.888, 5.428, 23.516], [-11.221, 5.402, 23.508], [-3.206, 4.065, 23.493], [-8.558, 4.027, 23.506], [-13.911, 4.041, 23.492], [-3.206, 1.226, 23.546], [-8.559, 1.201, 23.562], [-13.906, 1.222, 23.554], [-0.532, 2.606, 23.533], [-5.891, 2.588, 23.552], [-11.227, 2.565, 23.552], [-4.158, 5.456, 24.736], [-9.499, 5.409, 24.753], [-14.856, 5.443, 24.711], [-1.478, 4.035, 24.724], [-6.827, 4.026, 24.736], [-12.167, 4.003, 24.717]]}, "structure_relaxed_in_r2scan": {"lattice_angstrom": [[0.0, 5.667, 0.0], [-16.059, 0.0, 0.0], [6.558, 1.335, 44.669]], "species": ["Mo", "Mo", "Mo", "Mo", "Mo", "Mo", "Mo", "Mo", "Mo", "Mo", "Mo", "Mo", "C", "C", "C", "C", "C", "C", "Mo", "Mo", "Mo", "Mo", "Mo", "Mo", "Mo", "Mo", "Mo", "Mo", "Mo", "Mo", "As", "As", "As", "Ga", "As", "As", "As", "Ga", "Ga", "Ga", "Al", "Al", "Al", "Al", "As", "As", "As", "As", "As", "As", "As", "Ga", "As", "Ga", "Ga", "Ga", "Al", "Al", "Al", "Al", "As", "As", "As", "As", "Ga", "As", "Ga", "As", "Ga", "As", "Ga", "As", "Al", "Al", "Al", "Al", "As", "As", "As", "As", "Ga", "As", "Ga", "As", "Ga", "As", "Ga", "As", "Al", "Al", "Al", "Al", "As", "As", "As", "As", "Ga", "As", "Ga", "As", "Ga", "As", "Ga", "As", "Al", "Al", "Al", "Al", "As", "As", "As", "As", "Ga", "As", "Ga", "As", "Ga", "As", "Ga", "As", "As", "As", "As", "As", "Al", "Al", "Al", "Al", "Ga", "Ga", "Ga", "Ga", "As", "As", "As", "As", "As", "As", "Al", "As", "Al", "Al", "As", "Al", "Ga", "Ga", "As", "As", "Ga", "As", "Ga", "As", "Mo", "Mo", "Mo", "Mo", "Mo", "Mo", "Mo", "Mo", "Mo", "Mo", "Mo", "Mo", "C", "C", "C", "C", "C", "C", "Mo", "Mo", "Mo", "Mo", "Mo", "Mo", "Mo", "Mo", "Mo", "Mo", "Mo", "Mo", "C", "C", "C", "C", "C", "C", "Mo", "Mo", "Mo", "Mo", "Mo", "Mo", "Mo", "Mo", "Mo", "Mo", "Mo", "Mo", "C", "C", "C", "C", "C", "C", "Mo", "Mo", "Mo", "Mo", "Mo", "Mo", "Mo", "Mo", "Mo", "Mo", "Mo", "Mo", "C", "C", "C", "C", "C", "C"], "cartesian_positions_angstrom": [[-3.578, 1.266, -18.72], [-0.894, 5.504, -18.768], [-14.276, 1.265, -18.724], [-11.616, 5.556, -18.743], [-6.248, 5.547, -18.772], [-8.945, 1.275, -18.741], [-14.262, 4.072, -18.741], [-3.569, 4.07, -18.773], [-8.951, 4.086, -18.745], [-6.288, 2.74, -18.692], [-11.607, 2.727, -18.662], [-0.92, 2.684, -18.661], [-5.321, 1.327, -17.523], [-2.629, 5.51, -17.539], [0.023, 1.232, -17.509], [-8.015, 5.537, -17.546], [-10.684, 1.282, -17.504], [-13.336, 5.572, -17.477], [-4.473, 5.399, -16.494], [-12.544, 3.933, -16.489], [-1.895, 3.864, -16.48], [-9.808, 2.79, -16.389], [-7.029, 1.238, -16.345], [-15.115, 5.459, -16.394], [-7.115, 4.046, -16.403], [-15.159, 2.69, -16.294], [-9.755, 5.475, -16.339], [-4.408, 2.707, -16.209], [-1.659, 1.105, -16.182], [-12.294, 1.185, -16.125], [-13.402, 2.657, -14.455], [-5.982, 5.463, -14.451], [-6.19, 2.6, -14.411], [-0.255, 4.267, -14.4], [-2.729, 2.37, -14.326], [-15.874, 1.16, -14.313], [-10.215, 1.466, -14.286], [-3.141, 5.068, -14.295], [-8.704, 4.451, -14.278], [-11.907, 5.048, -14.259], [-13.952, 2.881, -12.054], [-5.988, 3.068, -12.016], [-10.13, 2.646, -11.998], [-2.088, 2.806, -11.94], [-0.018, 4.062, -11.975], [-3.907, 4.398, -11.955], [-11.955, 4.282, -11.93], [-8.186, 4.128, -11.928], [-6.038, 1.458, -10.118], [-14.017, 1.378, -10.103], [-1.998, 1.378, -9.993], [-16.045, 5.653, -10.097], [-10.068, 1.395, -9.94], [-8.07, 5.705, -10.034], [-4.027, 5.729, -9.956], [-12.018, 5.647, -9.931], [-14.071, 2.794, -8.063], [-6.036, 2.818, -8.051], [-1.989, 2.853, -8.03], [-10.023, 2.869, -7.997], [-16.041, 4.258, -8.052], [-8.013, 4.266, -8.036], [-4.03, 4.233, -8.019], [-12.066, 4.204, -7.983], [-12.044, 0.0, -6.022], [-14.051, 1.422, -6.022], [-8.029, 0.0, -6.022], [-10.037, 1.422, -6.022], [-4.015, 0.0, -6.022], [-6.022, 1.422, -6.022], [0.0, 0.0, -6.022], [-2.007, 1.422, -6.022], [-14.051, 2.833, -4.015], [-10.037, 2.833, -4.015], [-6.022, 2.833, -4.015], [-2.007, 2.833, -4.015], [-12.044, 4.245, -4.015], [-8.029, 4.245, -4.015], [-4.015, 4.245, -4.015], [0.0, 4.245, -4.015], [-12.044, 0.0, -2.007], [-14.051, 1.422, -2.007], [-8.029, 0.0, -2.007], [-10.037, 1.422, -2.007], [-4.015, 0.0, -2.007], [-6.022, 1.422, -2.007], [0.0, 0.0, -2.007], [-2.007, 1.422, -2.007], [-14.051, 2.833, 0.0], [-10.037, 2.833, 0.0], [-6.022, 2.833, 0.0], [-2.007, 2.833, 0.0], [-12.044, 4.245, 0.0], [-8.029, 4.245, 0.0], [-4.015, 4.245, 0.0], [0.0, 4.245, 0.0], [-12.044, 0.0, 2.007], [-14.051, 1.422, 2.007], [-8.029, 0.0, 2.007], [-10.037, 1.422, 2.007], [-4.015, 0.0, 2.007], [-6.022, 1.422, 2.007], [0.0, 0.0, 2.007], [-2.007, 1.422, 2.007], [-14.051, 2.833, 4.015], [-10.037, 2.833, 4.015], [-6.022, 2.833, 4.015], [-2.007, 2.833, 4.015], [-12.044, 4.245, 4.015], [-8.029, 4.245, 4.015], [-4.015, 4.245, 4.015], [0.0, 4.245, 4.015], [-12.044, 0.0, 6.022], [-14.051, 1.422, 6.022], [-8.029, 0.0, 6.022], [-10.037, 1.422, 6.022], [-4.015, 0.0, 6.022], [-6.022, 1.422, 6.022], [0.0, 0.0, 6.022], [-2.007, 1.422, 6.022], [-4.022, 4.25, 8.018], [-12.068, 4.244, 8.022], [-8.026, 4.261, 8.036], [-16.054, 4.238, 8.039], [-10.048, 2.86, 8.016], [-2.001, 2.84, 8.026], [-6.025, 2.844, 8.03], [-14.068, 2.807, 8.056], [-8.032, 5.755, 9.993], [-4.021, 5.71, 9.99], [-12.082, 5.684, 10.011], [-16.075, 5.6, 10.092], [-1.998, 1.374, 9.994], [-10.06, 1.417, 9.994], [-14.096, 1.393, 10.086], [-6.027, 1.49, 10.079], [-3.938, 4.268, 11.944], [-12.059, 4.158, 11.922], [-9.967, 2.924, 11.897], [-8.084, 4.464, 12.045], [-2.006, 2.719, 12.01], [-6.052, 3.05, 12.012], [-16.071, 4.118, 12.102], [-14.033, 2.706, 12.174], [-3.969, 5.14, 14.214], [-11.8, 4.781, 14.224], [-1.695, 1.495, 14.185], [-9.669, 2.288, 14.256], [-0.746, 4.691, 14.364], [-13.899, 1.445, 14.305], [-8.804, 5.136, 14.375], [-5.882, 2.429, 14.346], [-15.866, 1.29, 16.022], [-7.828, 2.466, 16.058], [-2.368, 5.468, 16.302], [-10.385, 3.953, 16.27], [-13.172, 5.472, 16.193], [-5.114, 4.029, 16.219], [-5.036, 1.09, 16.247], [-13.027, 2.769, 16.276], [-10.388, 0.977, 16.268], [-2.321, 2.813, 16.263], [-15.536, 4.311, 16.523], [-7.491, 5.108, 16.541], [-14.832, 2.562, 17.36], [-6.796, 1.205, 17.387], [-12.175, 1.17, 17.382], [-4.125, 2.621, 17.374], [-1.482, 1.271, 17.424], [-9.512, 2.507, 17.431], [-0.573, 5.466, 18.608], [-8.596, 3.969, 18.633], [-11.27, 5.345, 18.62], [-3.236, 4.105, 18.624], [-13.946, 3.999, 18.718], [-5.91, 5.448, 18.735], [-0.497, 2.616, 18.627], [-8.539, 1.15, 18.637], [-3.209, 1.269, 18.662], [-11.234, 2.518, 18.663], [-5.875, 2.618, 18.618], [-13.919, 1.175, 18.625], [-4.13, 5.454, 19.88], [-9.512, 5.402, 19.837], [-14.845, 5.444, 19.876], [-1.48, 4.035, 19.818], [-6.818, 4.001, 19.884], [-12.17, 3.998, 19.877], [-2.412, 2.605, 21.047], [-7.744, 2.566, 21.059], [-13.088, 2.55, 21.061], [-5.053, 1.209, 21.079], [-10.434, 1.176, 21.045], [-15.775, 1.199, 21.058], [-5.079, 4.037, 21.103], [-10.45, 4.012, 21.093], [-15.807, 4.021, 21.051], [-2.399, 5.432, 21.093], [-7.773, 5.424, 21.07], [-13.113, 5.402, 21.112], [-4.132, 2.615, 22.305], [-9.489, 2.577, 22.282], [-14.837, 2.596, 22.268], [-1.461, 1.215, 22.286], [-6.812, 1.186, 22.298], [-12.157, 1.171, 22.309], [-0.522, 5.429, 23.479], [-5.869, 5.417, 23.496], [-11.204, 5.388, 23.489], [-3.172, 4.06, 23.482], [-8.534, 4.026, 23.473], [-13.895, 4.029, 23.478], [-3.195, 1.222, 23.523], [-8.557, 1.195, 23.533], [-13.915, 1.213, 23.529], [-0.511, 2.596, 23.521], [-5.886, 2.586, 23.525], [-11.21, 2.552, 23.538], [-4.145, 5.446, 24.71], [-9.477, 5.39, 24.727], [-14.846, 5.422, 24.696], [-1.454, 4.03, 24.718], [-6.796, 4.013, 24.716], [-12.145, 3.994, 24.704]]}}, {"contact_face": "(001)", "contact_strains_percent": [6.2, -6.3], "area_angstrom2": 113.8, "formula": "C40Al35As78Ga40Mo96", "electron_barrier_eV": 0.66, "hole_barrier_eV": 1.08, "interface_energy_J_per_m2": 1.82, "k_mesh": [6, 2, 1], "largest_force_eV_per_angstrom": 0.116, "relaxation_settled": true, "thickest_mixed_layer_angstrom": 0.0, "contact_atoms": 136, "contact_atoms_over_3.6_angstrom_from_the_semiconductors": 90, "structure_from_the_learned_potential": {"lattice_angstrom": [[0.0, 5.667, 0.0], [-20.073, 0.0, 0.0], [-4.647, -0.087, 45.746]], "species": ["Mo", "Mo", "Mo", "Mo", "Mo", "Mo", "Mo", "Mo", "C", "C", "C", "C", "C", "C", "C", "C", "Mo", "Mo", "Mo", "Mo", "Mo", "Mo", "Mo", "Mo", "Mo", "Mo", "Mo", "Mo", "Mo", "Mo", "Mo", "Mo", "As", "As", "Ga", "As", "Ga", "Ga", "As", "As", "As", "As", "Ga", "Ga", "Al", "Al", "Al", "As", "Al", "As", "As", "As", "Al", "As", "As", "As", "As", "As", "As", "Ga", "Ga", "Ga", "Ga", "Ga", "Al", "Al", "Al", "Al", "Al", "As", "As", "As", "As", "As", "Ga", "As", "Ga", "As", "Ga", "As", "Ga", "As", "Ga", "As", "Al", "Al", "Al", "Al", "Al", "As", "As", "As", "As", "As", "Ga", "As", "Ga", "As", "Ga", "As", "Ga", "As", "Ga", "As", "Al", "Al", "Al", "Al", "Al", "As", "As", "As", "As", "As", "Ga", "As", "Ga", "As", "Ga", "As", "Ga", "As", "Ga", "As", "Al", "Al", "Al", "Al", "Al", "As", "As", "As", "As", "As", "Ga", "As", "Ga", "As", "Ga", "As", "Ga", "As", "Ga", "As", "As", "As", "As", "As", "As", "Al", "Al", "Al", "Al", "Al", "Ga", "Ga", "Ga", "As", "Ga", "Ga", "As", "As", "As", "As", "As", "Al", "As", "As", "As", "Al", "Al", "Al", "Al", "As", "Ga", "As", "Ga", "As", "Ga", "As", "As", "Ga", "Ga", "As", "As", "Mo", "Mo", "Mo", "Mo", "Mo", "Mo", "Mo", "Mo", "Mo", "Mo", "Mo", "Mo", "Mo", "Mo", "Mo", "Mo", "C", "C", "C", "C", "C", "C", "C", "C", "Mo", "Mo", "Mo", "Mo", "Mo", "Mo", "Mo", "Mo", "Mo", "Mo", "Mo", "Mo", "Mo", "Mo", "Mo", "Mo", "C", "C", "C", "C", "C", "C", "C", "C", "Mo", "Mo", "Mo", "Mo", "Mo", "Mo", "Mo", "Mo", "Mo", "Mo", "Mo", "Mo", "Mo", "Mo", "Mo", "Mo", "C", "C", "C", "C", "C", "C", "C", "C", "Mo", "Mo", "Mo", "Mo", "Mo", "Mo", "Mo", "Mo", "Mo", "Mo", "Mo", "Mo", "Mo", "Mo", "Mo", "Mo", "C", "C", "C", "C", "C", "C", "C", "C", "Mo", "Mo", "Mo", "Mo", "Mo", "Mo", "Mo", "Mo"], "cartesian_positions_angstrom": [[-10.946, 4.759, -18.631], [-0.884, 4.706, -18.61], [-0.856, 1.889, -18.604], [-10.905, 1.932, -18.592], [-15.894, 1.898, -18.593], [-15.898, 4.733, -18.598], [-5.869, 1.882, -18.516], [-5.879, 4.712, -18.526], [-17.178, 3.305, -17.759], [-19.696, 0.453, -17.747], [-9.686, 0.523, -17.651], [-14.651, 0.475, -17.632], [-12.154, 3.314, -17.602], [-7.15, 3.242, -17.602], [-2.086, 3.254, -17.618], [-4.609, 0.508, -17.581], [-8.482, 4.671, -16.91], [-3.313, 4.724, -16.852], [-18.446, 1.883, -16.89], [-18.396, 4.735, -16.892], [-13.495, 4.661, -16.704], [-13.367, 1.842, -16.703], [-8.396, 1.85, -16.625], [-3.308, 1.882, -16.586], [-10.776, 3.439, -16.065], [-10.984, 0.53, -16.059], [-16.072, 0.552, -16.09], [-15.976, 3.314, -16.067], [-0.688, 3.285, -16.044], [-0.82, 0.425, -16.041], [-5.92, 0.396, -15.951], [-5.892, 3.312, -15.939], [-18.29, 3.223, -14.733], [-18.376, 0.473, -14.678], [-7.872, 4.764, -14.443], [-14.582, 1.877, -14.411], [-4.14, 4.762, -14.392], [-12.3, 4.674, -14.304], [-10.08, 1.845, -14.245], [-7.258, 1.823, -14.252], [-4.574, 1.794, -14.244], [-1.808, 1.943, -14.269], [-14.89, 4.911, -14.205], [-0.549, 4.846, -13.891], [-6.017, 2.805, -12.136], [-18.013, 3.029, -12.174], [-14.117, 2.699, -12.022], [-8.015, 4.265, -12.027], [-9.984, 2.828, -11.979], [-3.988, 4.239, -11.994], [-15.934, 4.298, -12.011], [-12.072, 4.07, -11.972], [-2.042, 2.772, -11.905], [-0.054, 4.157, -11.69], [-18.02, 1.464, -10.181], [-6.024, 1.424, -10.097], [-10.047, 1.37, -10.038], [-14.041, 1.353, -10.018], [-2.041, 1.378, -9.953], [-8.023, 5.689, -10.034], [-12.056, 5.611, -10.031], [-4.044, 5.67, -10.005], [-16.051, 5.663, -9.999], [-20.043, 5.772, -9.895], [-18.046, 2.807, -8.069], [-6.034, 2.813, -8.046], [-10.033, 2.813, -8.034], [-14.046, 2.825, -8.032], [-2.014, 2.867, -7.998], [-8.029, 4.233, -8.051], [-4.039, 4.232, -8.028], [-12.035, 4.218, -8.021], [-16.062, 4.229, -8.022], [-20.044, 4.24, -7.998], [-16.059, 0.0, -6.022], [-18.066, 1.422, -6.022], [-12.044, 0.0, -6.022], [-14.051, 1.422, -6.022], [-8.029, 0.0, -6.022], [-10.037, 1.422, -6.022], [-4.015, 0.0, -6.022], [-6.022, 1.422, -6.022], [0.0, 0.0, -6.022], [-2.007, 1.422, -6.022], [-18.066, 2.833, -4.015], [-14.051, 2.833, -4.015], [-10.037, 2.833, -4.015], [-6.022, 2.833, -4.015], [-2.007, 2.833, -4.015], [-16.059, 4.245, -4.015], [-12.044, 4.245, -4.015], [-8.029, 4.245, -4.015], [-4.015, 4.245, -4.015], [0.0, 4.245, -4.015], [-16.059, 0.0, -2.007], [-18.066, 1.422, -2.007], [-12.044, 0.0, -2.007], [-14.051, 1.422, -2.007], [-8.029, 0.0, -2.007], [-10.037, 1.422, -2.007], [-4.015, 0.0, -2.007], [-6.022, 1.422, -2.007], [0.0, 0.0, -2.007], [-2.007, 1.422, -2.007], [-18.066, 2.833, 0.0], [-14.051, 2.833, 0.0], [-10.037, 2.833, 0.0], [-6.022, 2.833, 0.0], [-2.007, 2.833, 0.0], [-16.059, 4.245, 0.0], [-12.044, 4.245, 0.0], [-8.029, 4.245, 0.0], [-4.015, 4.245, 0.0], [0.0, 4.245, 0.0], [-16.059, 0.0, 2.007], [-18.066, 1.422, 2.007], [-12.044, 0.0, 2.007], [-14.051, 1.422, 2.007], [-8.029, 0.0, 2.007], [-10.037, 1.422, 2.007], [-4.015, 0.0, 2.007], [-6.022, 1.422, 2.007], [0.0, 0.0, 2.007], [-2.007, 1.422, 2.007], [-18.066, 2.833, 4.015], [-14.051, 2.833, 4.015], [-10.037, 2.833, 4.015], [-6.022, 2.833, 4.015], [-2.007, 2.833, 4.015], [-16.059, 4.245, 4.015], [-12.044, 4.245, 4.015], [-8.029, 4.245, 4.015], [-4.015, 4.245, 4.015], [0.0, 4.245, 4.015], [-16.059, 0.0, 6.022], [-18.066, 1.422, 6.022], [-12.044, 0.0, 6.022], [-14.051, 1.422, 6.022], [-8.029, 0.0, 6.022], [-10.037, 1.422, 6.022], [-4.015, 0.0, 6.022], [-6.022, 1.422, 6.022], [0.0, 0.0, 6.022], [-2.007, 1.422, 6.022], [-12.021, 4.238, 7.984], [-8.034, 4.229, 8.024], [-3.998, 4.212, 8.028], [-16.101, 4.242, 8.036], [-0.009, 4.241, 8.064], [-14.07, 2.886, 7.978], [-18.098, 2.82, 8.033], [-6.014, 2.82, 8.04], [-10.02, 2.808, 8.063], [-1.998, 2.793, 8.058], [-12.044, 5.776, 9.865], [-16.109, 5.717, 9.987], [-8.043, 5.663, 10.004], [-14.102, 1.403, 9.919], [-4.012, 5.592, 10.05], [-20.07, 5.64, 10.096], [-6.011, 1.329, 10.018], [-18.101, 1.451, 10.09], [-2.003, 1.366, 10.094], [-10.023, 1.463, 10.17], [-12.139, 4.185, 11.671], [-14.1, 2.764, 11.888], [-7.95, 4.257, 11.992], [-4.04, 4.045, 11.992], [-15.976, 4.32, 12.015], [-6.103, 2.689, 12.012], [-1.925, 2.826, 12.055], [-17.968, 2.915, 12.062], [-10.048, 3.024, 12.159], [-20.036, 4.288, 12.168], [-12.734, 4.941, 13.823], [-17.279, 1.725, 14.14], [-6.915, 4.8, 14.202], [-14.018, 1.821, 14.177], [-4.324, 4.899, 14.227], [-1.747, 1.791, 14.294], [-6.63, 1.897, 14.39], [-16.351, 4.748, 14.397], [-0.187, 5.37, 14.439], [-10.369, 0.393, 14.644], [-10.518, 3.134, 14.692], [-12.962, 3.338, 15.936], [-18.124, 0.26, 15.966], [-12.889, 0.484, 16.011], [-18.176, 3.203, 15.974], [-2.83, 5.9, 15.987], [-8.1, 0.46, 16.03], [-3.048, 3.112, 16.005], [-8.136, 3.21, 16.028], [-15.525, 1.78, 16.287], [-5.512, 4.64, 16.624], [-0.426, 1.826, 16.633], [-5.454, 1.817, 16.678], [-10.46, 4.617, 16.838], [-10.584, 1.782, 16.848], [-15.468, 4.584, 16.806], [-0.548, 4.632, 16.888], [-16.776, 3.105, 17.48], [-14.35, 0.494, 17.532], [-4.238, 0.34, 17.546], [-6.742, 3.232, 17.576], [-1.777, 3.13, 17.607], [-11.817, 3.254, 17.67], [-19.311, 0.401, 17.638], [-9.287, 0.399, 17.732], [-8.016, 1.834, 18.538], [-13.057, 4.693, 18.534], [-13.084, 1.838, 18.534], [-18.062, 1.808, 18.514], [-7.985, 4.651, 18.547], [-3.042, 1.759, 18.535], [-18.004, 4.624, 18.525], [-3.01, 4.59, 18.551], [-5.496, 3.18, 19.286], [-10.548, 3.232, 19.393], [-15.545, 3.206, 19.254], [-0.482, 3.171, 19.33], [-5.52, 0.358, 19.276], [-10.54, 0.391, 19.412], [-15.549, 0.355, 19.295], [-0.491, 0.336, 19.328], [-6.754, 1.78, 20.232], [-11.816, 1.809, 20.264], [-16.776, 1.787, 20.21], [-1.748, 1.764, 20.233], [-4.289, 4.611, 20.235], [-9.262, 4.629, 20.271], [-14.311, 4.621, 20.231], [-19.294, 4.6, 20.223], [-3.006, 0.351, 21.124], [-8.008, 0.373, 21.173], [-13.047, 0.373, 21.151], [-18.027, 0.359, 21.119], [-3.004, 3.193, 21.122], [-8.023, 3.194, 21.151], [-13.06, 3.218, 21.167], [-18.038, 3.19, 21.119], [-5.528, 4.634, 21.935], [-10.532, 4.63, 21.982], [-15.559, 4.644, 21.927], [-0.475, 4.619, 21.935], [-5.516, 1.801, 21.942], [-10.545, 1.795, 21.983], [-15.542, 1.804, 21.938], [-0.487, 1.786, 21.938], [-4.268, 0.376, 22.835], [-9.285, 0.378, 22.881], [-14.303, 0.384, 22.857], [-19.292, 0.376, 22.826], [-6.778, 3.215, 22.854], [-11.794, 3.215, 22.879], [-16.796, 3.216, 22.841], [-1.74, 3.206, 22.829], [-2.996, 1.787, 23.719], [-8.036, 1.804, 23.76], [-13.045, 1.798, 23.769], [-18.053, 1.802, 23.739], [-2.999, 4.625, 23.717], [-8.027, 4.633, 23.783], [-13.039, 4.644, 23.769], [-18.042, 4.641, 23.746], [-5.523, 3.19, 24.551], [-10.532, 3.202, 24.597], [-15.545, 3.205, 24.557], [-0.464, 3.199, 24.528], [-5.535, 0.368, 24.543], [-10.543, 0.366, 24.602], [-15.568, 0.38, 24.555], [-0.478, 0.361, 24.536], [-6.795, 1.78, 25.465], [-11.788, 1.791, 25.499], [-16.83, 1.806, 25.462], [-1.723, 1.781, 25.426], [-4.268, 4.617, 25.418], [-9.273, 4.618, 25.504], [-14.295, 4.63, 25.461], [-19.284, 4.62, 25.451], [-2.997, 0.363, 26.296], [-8.018, 0.356, 26.426], [-13.053, 0.381, 26.388], [-18.044, 0.367, 26.396], [-3.004, 3.194, 26.287], [-8.033, 3.19, 26.421], [-13.045, 3.212, 26.397], [-18.057, 3.215, 26.424]]}, "structure_relaxed_in_r2scan": {"lattice_angstrom": [[0.0, 5.667, 0.0], [-20.073, 0.0, 0.0], [-4.653, -0.103, 45.721]], "species": ["Mo", "Mo", "Mo", "Mo", "Mo", "Mo", "Mo", "Mo", "C", "C", "C", "C", "C", "C", "C", "C", "Mo", "Mo", "Mo", "Mo", "Mo", "Mo", "Mo", "Mo", "Mo", "Mo", "Mo", "Mo", "Mo", "Mo", "Mo", "Mo", "As", "As", "Ga", "As", "Ga", "Ga", "As", "As", "As", "As", "Ga", "Ga", "Al", "Al", "Al", "As", "Al", "As", "As", "As", "Al", "As", "As", "As", "As", "As", "As", "Ga", "Ga", "Ga", "Ga", "Ga", "Al", "Al", "Al", "Al", "Al", "As", "As", "As", "As", "As", "Ga", "As", "Ga", "As", "Ga", "As", "Ga", "As", "Ga", "As", "Al", "Al", "Al", "Al", "Al", "As", "As", "As", "As", "As", "Ga", "As", "Ga", "As", "Ga", "As", "Ga", "As", "Ga", "As", "Al", "Al", "Al", "Al", "Al", "As", "As", "As", "As", "As", "Ga", "As", "Ga", "As", "Ga", "As", "Ga", "As", "Ga", "As", "Al", "Al", "Al", "Al", "Al", "As", "As", "As", "As", "As", "Ga", "As", "Ga", "As", "Ga", "As", "Ga", "As", "Ga", "As", "As", "As", "As", "As", "As", "Al", "Al", "Al", "Al", "Al", "Ga", "Ga", "Ga", "As", "Ga", "Ga", "As", "As", "As", "As", "As", "Al", "As", "As", "As", "Al", "Al", "Al", "Al", "As", "Ga", "As", "Ga", "As", "Ga", "As", "As", "Ga", "Ga", "As", "As", "Mo", "Mo", "Mo", "Mo", "Mo", "Mo", "Mo", "Mo", "Mo", "Mo", "Mo", "Mo", "Mo", "Mo", "Mo", "Mo", "C", "C", "C", "C", "C", "C", "C", "C", "Mo", "Mo", "Mo", "Mo", "Mo", "Mo", "Mo", "Mo", "Mo", "Mo", "Mo", "Mo", "Mo", "Mo", "Mo", "Mo", "C", "C", "C", "C", "C", "C", "C", "C", "Mo", "Mo", "Mo", "Mo", "Mo", "Mo", "Mo", "Mo", "Mo", "Mo", "Mo", "Mo", "Mo", "Mo", "Mo", "Mo", "C", "C", "C", "C", "C", "C", "C", "C", "Mo", "Mo", "Mo", "Mo", "Mo", "Mo", "Mo", "Mo", "Mo", "Mo", "Mo", "Mo", "Mo", "Mo", "Mo", "Mo", "C", "C", "C", "C", "C", "C", "C", "C", "Mo", "Mo", "Mo", "Mo", "Mo", "Mo", "Mo", "Mo"], "cartesian_positions_angstrom": [[-10.941, 4.81, -18.633], [-0.871, 4.751, -18.602], [-0.809, 1.925, -18.597], [-10.879, 2.004, -18.588], [-15.863, 1.946, -18.619], [-15.912, 4.771, -18.613], [-5.849, 1.906, -18.514], [-5.877, 4.756, -18.498], [-17.176, 3.329, -17.746], [-19.647, 0.469, -17.732], [-9.656, 0.568, -17.661], [-14.643, 0.48, -17.652], [-12.172, 3.359, -17.608], [-7.14, 3.272, -17.608], [-2.069, 3.281, -17.627], [-4.566, 0.528, -17.577], [-8.505, 4.673, -16.914], [-3.281, 4.74, -16.819], [-18.408, 1.892, -16.862], [-18.382, 4.748, -16.848], [-13.508, 4.683, -16.674], [-13.352, 1.851, -16.752], [-8.338, 1.85, -16.648], [-3.292, 1.896, -16.598], [-10.791, 3.498, -16.071], [-10.978, 0.564, -16.11], [-16.043, 0.583, -16.114], [-15.973, 3.344, -16.077], [-0.694, 3.296, -16.047], [-0.812, 0.462, -16.078], [-5.898, 0.417, -15.952], [-5.9, 3.334, -15.932], [-18.267, 3.222, -14.68], [-18.3, 0.47, -14.626], [-7.909, 4.777, -14.459], [-14.545, 1.9, -14.425], [-4.18, 4.771, -14.381], [-12.26, 4.725, -14.304], [-10.132, 1.894, -14.252], [-7.281, 1.804, -14.244], [-4.573, 1.797, -14.23], [-1.8, 1.956, -14.264], [-14.94, 4.934, -14.187], [-0.568, 4.878, -13.929], [-6.037, 2.803, -12.145], [-18.045, 3.034, -12.139], [-14.1, 2.706, -12.03], [-8.02, 4.27, -12.037], [-9.994, 2.838, -11.98], [-4.019, 4.241, -11.985], [-15.95, 4.278, -11.992], [-12.077, 4.103, -11.964], [-2.069, 2.776, -11.908], [-0.088, 4.177, -11.717], [-18.036, 1.461, -10.155], [-6.036, 1.437, -10.085], [-10.054, 1.373, -10.031], [-14.048, 1.356, -10.013], [-2.053, 1.38, -9.945], [-8.027, 5.69, -10.043], [-12.061, 5.615, -10.024], [-4.06, 5.674, -10.005], [-16.056, 5.656, -9.999], [-20.062, 5.764, -9.904], [-18.055, 2.815, -8.065], [-6.042, 2.823, -8.045], [-10.036, 2.817, -8.038], [-14.05, 2.828, -8.038], [-2.024, 2.87, -8.004], [-8.036, 4.244, -8.045], [-4.046, 4.242, -8.018], [-12.04, 4.225, -8.012], [-16.066, 4.235, -8.011], [-20.057, 4.243, -7.993], [-16.059, 0.0, -6.022], [-18.066, 1.422, -6.022], [-12.044, 0.0, -6.022], [-14.051, 1.422, -6.022], [-8.029, 0.0, -6.022], [-10.037, 1.422, -6.022], [-4.015, 0.0, -6.022], [-6.022, 1.422, -6.022], [0.0, 0.0, -6.022], [-2.007, 1.422, -6.022], [-18.066, 2.833, -4.015], [-14.051, 2.833, -4.015], [-10.037, 2.833, -4.015], [-6.022, 2.833, -4.015], [-2.007, 2.833, -4.015], [-16.059, 4.245, -4.015], [-12.044, 4.245, -4.015], [-8.029, 4.245, -4.015], [-4.015, 4.245, -4.015], [0.0, 4.245, -4.015], [-16.059, 0.0, -2.007], [-18.066, 1.422, -2.007], [-12.044, 0.0, -2.007], [-14.051, 1.422, -2.007], [-8.029, 0.0, -2.007], [-10.037, 1.422, -2.007], [-4.015, 0.0, -2.007], [-6.022, 1.422, -2.007], [0.0, 0.0, -2.007], [-2.007, 1.422, -2.007], [-18.066, 2.833, 0.0], [-14.051, 2.833, 0.0], [-10.037, 2.833, 0.0], [-6.022, 2.833, 0.0], [-2.007, 2.833, 0.0], [-16.059, 4.245, 0.0], [-12.044, 4.245, 0.0], [-8.029, 4.245, 0.0], [-4.015, 4.245, 0.0], [0.0, 4.245, 0.0], [-16.059, 0.0, 2.007], [-18.066, 1.422, 2.007], [-12.044, 0.0, 2.007], [-14.051, 1.422, 2.007], [-8.029, 0.0, 2.007], [-10.037, 1.422, 2.007], [-4.015, 0.0, 2.007], [-6.022, 1.422, 2.007], [0.0, 0.0, 2.007], [-2.007, 1.422, 2.007], [-18.066, 2.833, 4.015], [-14.051, 2.833, 4.015], [-10.037, 2.833, 4.015], [-6.022, 2.833, 4.015], [-2.007, 2.833, 4.015], [-16.059, 4.245, 4.015], [-12.044, 4.245, 4.015], [-8.029, 4.245, 4.015], [-4.015, 4.245, 4.015], [0.0, 4.245, 4.015], [-16.059, 0.0, 6.022], [-18.066, 1.422, 6.022], [-12.044, 0.0, 6.022], [-14.051, 1.422, 6.022], [-8.029, 0.0, 6.022], [-10.037, 1.422, 6.022], [-4.015, 0.0, 6.022], [-6.022, 1.422, 6.022], [0.0, 0.0, 6.022], [-2.007, 1.422, 6.022], [-12.035, 4.238, 7.98], [-8.039, 4.227, 8.006], [-3.999, 4.219, 8.015], [-16.104, 4.249, 8.027], [-0.012, 4.251, 8.058], [-14.08, 2.879, 7.994], [-18.099, 2.824, 8.04], [-6.016, 2.824, 8.043], [-10.033, 2.813, 8.061], [-1.998, 2.8, 8.062], [-12.062, 5.755, 9.885], [-16.113, 5.705, 10.003], [-8.044, 5.658, 9.984], [-14.107, 1.398, 9.932], [-4.012, 5.607, 10.031], [-20.08, 5.642, 10.103], [-6.016, 1.331, 10.004], [-18.109, 1.448, 10.083], [-2.01, 1.385, 10.097], [-10.033, 1.447, 10.141], [-12.16, 4.169, 11.692], [-14.127, 2.744, 11.931], [-7.958, 4.23, 11.942], [-4.057, 4.085, 11.965], [-15.995, 4.308, 12.017], [-6.085, 2.691, 12.009], [-1.941, 2.851, 12.083], [-17.986, 2.91, 12.072], [-10.062, 3.014, 12.115], [-20.047, 4.313, 12.182], [-12.655, 4.915, 13.885], [-17.334, 1.763, 14.172], [-7.001, 4.769, 14.16], [-14.024, 1.798, 14.228], [-4.373, 4.934, 14.217], [-1.824, 1.789, 14.294], [-6.616, 1.894, 14.38], [-16.372, 4.711, 14.414], [-0.17, 5.419, 14.437], [-10.232, 0.387, 14.589], [-10.471, 3.087, 14.638], [-12.975, 3.336, 15.979], [-18.096, 0.251, 16.0], [-12.88, 0.499, 16.053], [-18.142, 3.248, 16.029], [-2.839, 5.845, 16.007], [-8.066, 0.451, 16.06], [-3.052, 3.132, 16.056], [-8.112, 3.221, 16.038], [-15.512, 1.78, 16.426], [-5.572, 4.681, 16.62], [-0.437, 1.854, 16.622], [-5.417, 1.854, 16.692], [-10.426, 4.611, 16.789], [-10.588, 1.773, 16.837], [-15.394, 4.561, 16.811], [-0.544, 4.646, 16.862], [-16.759, 3.143, 17.531], [-14.294, 0.495, 17.567], [-4.261, 0.34, 17.542], [-6.744, 3.241, 17.59], [-1.749, 3.134, 17.621], [-11.775, 3.279, 17.669], [-19.362, 0.432, 17.619], [-9.298, 0.413, 17.713], [-8.044, 1.869, 18.58], [-13.027, 4.72, 18.548], [-13.03, 1.873, 18.565], [-18.072, 1.81, 18.5], [-7.987, 4.695, 18.549], [-3.045, 1.762, 18.53], [-17.95, 4.702, 18.537], [-2.964, 4.636, 18.557], [-5.475, 3.163, 19.286], [-10.505, 3.214, 19.367], [-15.524, 3.22, 19.278], [-0.455, 3.162, 19.326], [-5.519, 0.34, 19.296], [-10.531, 0.371, 19.408], [-15.554, 0.374, 19.279], [-0.515, 0.329, 19.333], [-6.743, 1.795, 20.223], [-11.778, 1.819, 20.267], [-16.772, 1.812, 20.199], [-1.745, 1.774, 20.222], [-4.265, 4.608, 20.22], [-9.252, 4.632, 20.266], [-14.293, 4.646, 20.219], [-19.273, 4.611, 20.2], [-3.001, 0.348, 21.13], [-7.994, 0.378, 21.175], [-13.006, 0.377, 21.162], [-18.014, 0.364, 21.112], [-3.01, 3.176, 21.137], [-8.033, 3.194, 21.167], [-13.061, 3.231, 21.173], [-18.036, 3.199, 21.127], [-5.537, 4.65, 21.911], [-10.524, 4.649, 21.99], [-15.547, 4.659, 21.922], [-0.461, 4.628, 21.915], [-5.483, 1.822, 21.922], [-10.518, 1.815, 21.981], [-15.511, 1.832, 21.908], [-0.463, 1.81, 21.906], [-4.269, 0.373, 22.827], [-9.256, 0.382, 22.882], [-14.288, 0.405, 22.84], [-19.287, 0.389, 22.812], [-6.76, 3.222, 22.847], [-11.785, 3.22, 22.869], [-16.78, 3.216, 22.825], [-1.72, 3.214, 22.82], [-2.999, 1.805, 23.705], [-8.03, 1.827, 23.764], [-13.023, 1.804, 23.775], [-18.061, 1.823, 23.74], [-2.964, 4.649, 23.709], [-8.001, 4.64, 23.8], [-13.032, 4.652, 23.736], [-18.017, 4.663, 23.717], [-5.482, 3.18, 24.524], [-10.521, 3.212, 24.578], [-15.521, 3.216, 24.517], [-0.435, 3.202, 24.509], [-5.538, 0.342, 24.531], [-10.515, 0.366, 24.59], [-15.563, 0.389, 24.519], [-0.481, 0.362, 24.51], [-6.761, 1.784, 25.461], [-11.768, 1.794, 25.502], [-16.806, 1.824, 25.452], [-1.718, 1.783, 25.412], [-4.242, 4.612, 25.408], [-9.274, 4.615, 25.514], [-14.291, 4.64, 25.448], [-19.273, 4.633, 25.428], [-2.955, 0.327, 26.298], [-7.989, 0.346, 26.392], [-13.036, 0.375, 26.367], [-18.05, 0.378, 26.344], [-3.011, 3.166, 26.288], [-8.033, 3.168, 26.394], [-13.048, 3.219, 26.358], [-18.051, 3.215, 26.382]]}}], "notes_on_the_results": {"notes": ["the search could add or remove atoms at the chemical potentials given, as if from a reservoir, and the interface energy includes what that gained; had the two crystals been their only source, with pure elements left over or the alloy's proportions shifted, the same cells would give 1.99 J/m², or less if those elements reacted in turn"]}, "run_times": ["structure search with the learned potential PET-MAD, 4 runs (224 to 290 atoms): 1,187 to 1,367 s each on 16 vCPUs (AMD EPYC).", "r²SCAN relaxation in our DFT code, 2 runs (224 to 289 atoms): 364 to 627 s each on 60 vCPUs (Intel Xeon).", "r²SCAN single point in our DFT code (224 atoms): 959 s on 60 vCPUs (Intel Xeon).", "r²SCAN single point in our DFT code (289 atoms): 537 s on 60 vCPUs (Intel Xeon)."]}